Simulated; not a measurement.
{"formula": "CsRb2ZrCl8", "space_group": "P2/m", "property": "band gap", "method": {"name": "HSE06, without phonons or spin–orbit coupling", "program": "dft", "known_error": "We have no test on such magnets, and in our tests on 44 magnetic insulators of 3d metals HSE06 missed the measured gap by 0.7 eV on average."}, "notes": ["Whether the gap is direct is judged in the zone of the magnetic cell, which is twice as large as the crystal's primitive cell and folds its bands.", "The remaining notes are on the crystal's structure and ground state.", "r²SCAN+rVV10 can choose the wrong magnetic order, or give one to a crystal that really has none."], "structure": {"cell": {"a": 5.73, "b": 7.007, "c": 9.324, "beta": 107.1}, "sites": [["Cs", "1a", 0, 0, 0], ["Rb", "2n", 0.3571, 0.5, 0.689], ["Zr", "1c", 0, 0, 0.5], ["Cl", "2m", 0.3572, 0, 0.7286], ["Cl", "2n", 0.2315, 0.5, -0.0009], ["Cl", "4o", 0.1774, 0.2493, 0.3768]], "relaxed_in": "r²SCAN+rVV10", "starting_structure": "a calculated one from the Alexandria database"}, "values": {"band_gap_eV": 1.81, "gap_type": "direct", "least_direct_gap_eV": 1.81, "sizes_of_the_largest_moments_within_atomic_spheres_μB": {"Cl": 0.33}}, "ground_state": {"method": "r²SCAN+rVV10", "program": "dft", "energy_above_hull_meV_per_atom": 48, "band_gap_eV": 0.84, "magnetic_order": "antiferromagnetic"}, "run_times": {"this_property": ["HSE06 single point with band energies (24 atoms, 12 k-points, bands at 9 k-points, spin-polarised): 1.9 min on 32 vCPUs (Intel Xeon)."]}}